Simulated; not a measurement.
{"formula": "C10H12S3", "space_group": "C2/m", "property": "refractive index and optical absorption", "method": {"name": "r²SCAN+rVV10 by independent particles, moved to HSE06's gap, without excitons, local fields, phonons or spin–orbit coupling", "program": "dft", "known_error": "In our tests on three crystals of molecules or rare-gas atoms the refractive index was 6 to 9% too high, partly because their relaxed cells are denser than the measured ones."}, "notes": ["Local fields, which are strong in a molecule or a molecular ion, would lower the index most along its bonds, and can halve the birefringence.", "The onsets rest on HSE06's gap, which is too narrow in such crystals, and leave out excitons, which lower a real edge and so take back much of that error, or reverse it. In our two tests, that gap lay 0.3 and 0.4 eV above the measured edge of absorption.", "Coordinates of k are in the reciprocal axes of the conventional cell.", "The remaining notes are on the crystal's structure and ground state.", "In a crystal of molecules, the gap in r²SCAN+rVV10 was typically 35 to 45% narrower than by G₀W₀ in our tests."], "structure": {"cell": {"a": 14.017, "b": 11.135, "c": 7.898, "beta": 125.35}, "sites": [["C", "4i", 0.1384, 0, 0.2652], ["C", "4i", 0.3329, 0, 0.2435], ["C", "8j", 0.1299, 0.2171, 0.2508], ["C", "8j", 0.156, 0.3371, 0.2017], ["C", "8j", 0.1741, 0.1112, 0.2314], ["C", "8j", 0.2434, 0.3881, 0.8325], ["H", "4i", 0.3895, 0, 0.19], ["H", "4i", 0.3903, 0, 0.4136], ["H", "8j", 0.1076, 0.4072, 0.2174], ["H", "8j", 0.1318, 0.3378, 0.0428], ["H", "8j", 0.1889, 0.3075, 0.7715], ["H", "8j", 0.2057, 0.1172, -0.0025], ["H", "8j", 0.2494, 0.3579, 0.3059], ["S", "4i", 0.0428, 0, 0.3405], ["S", "8j", 0.0402, 0.21, 0.3294]], "relaxed_in": "r²SCAN+rVV10", "starting_structure": "a measured one from the Crystallography Open Database"}, "values": {"refractive_index_at_long_wavelengths": 2.12, "electronic_permittivity": 4.51, "refractive_index_at_589_nm": 2.38, "refractive_index_at_589_nm_by_polarisation": {"at 53° from c": 1.68, "at 18° from a": 2.1, "along b": 3.12}, "birefringence_at_long_wavelengths": 0.939, "birefringence_at_589_nm": 1.437, "abbe_number": null, "onset_of_direct_absorption_at_1_per_μm_eV": 2.74, "onset_above_band_gap_eV": 0.04, "onset_of_direct_absorption_at_10_per_μm_eV": 2.75, "direct_absorption_at_589_nm_per_μm": 0, "efficiency_of_an_ideal_solar_cell_0.5_μm_thick_by_direct_absorption_percent": 7.1}, "ground_state": {"method": "r²SCAN+rVV10", "program": "dft", "energy_above_hull_meV_per_atom": 96, "magnetic_order": "none"}, "notes_on_the_results": {"notes": ["Every transition is moved up by 0.53 eV, which makes the least direct gap 2.74 eV, as in HSE06. The band gap in HSE06 is 2.70 eV, and without phonons nothing is absorbed between the two.", "The transition across r²SCAN+rVV10's least direct gap, at a point near k = (1.19, 0, −0.29), is allowed: its Kane energy 2|p|²/m is 1.05 eV, as a mean over polarisations.", "Some polarisation reaches 1 per μm at 2.74 eV, and each has done so by 3.04 eV. But they don't all reach it at once until 4.07 eV.", "Up to 10 eV, the mean ε₂, smoothed by 0.1 eV, has peaks of 10 at 2.9 eV, 16 at 4.4 eV, 2.1 at 6.8 eV and 3.0 at 7.8 eV.", "The mean index rises by 0.4466 from 656 to 486 nm, for an Abbe number of 3.1, which doesn't count, since the crystal absorbs at or near those wavelengths.", "Sunlight (AM1.5G) offers 4.0 mA/cm² above the band gap of 2.70 eV, of which a film 500 nm thick on a mirror, with no reflection at its front, absorbs 3.2. With only the radiative loss of a perfect absorber with that gap, a film's efficiency would be 7.1%.", "The remaining notes are on the crystal's structure and ground state.", "Its volume ends 6% smaller than in the measured structure from which it began. The calculation leaves out thermal and zero-point expansion."]}, "run_times": {"this_property": ["HSE06 single point with band energies (50 atoms, 3×3×3 k-mesh, bands at 7 k-points): 30 s on 32 vCPUs (Intel Xeon).", "r²SCAN+rVV10 single point with independent-particle optics (50 atoms, 32 k-points, 16-point k-mesh for the optics, 192 bands, k·p interpolation between the k-points): 30 s on 16 vCPUs (AMD EPYC).", "r²SCAN+rVV10 single point with independent-particle optics (50 atoms, 32 k-points, 1 k-point for the optics, 65 empty bands): 21 s on 16 vCPUs (AMD EPYC).", "Together these used 30 vCPU-minutes."]}}